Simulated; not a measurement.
{"formula": "CmO(OH)", "space_group": "P2_1/m", "property": "band gap", "method": {"name": "HSE06, without phonons or spin–orbit coupling, but for the values that name the coupling", "program": "dft", "known_error": "We have no test on such magnets, and in our tests on four magnetic dioxides of actinides HSE06 missed the measured gap by 0.3 eV on average."}, "notes": ["HSE06's band edges were sought on its k-mesh, at points where the ground state's bands lie at or near their edges, and where its own levels pointed to a narrower gap. So a place that symmetry doesn't fix is usually taken from those bands, and is only rough.", "That is with the moments along c, and is only an estimate, since a magnet's band edges may be other states in the two methods.", "Coordinates of k are in the reciprocal axes of the conventional cell.", "The remaining notes are on the crystal's structure and ground state.", "Nearly all the compounds of Cm from which the hull is built are copies of like elements' compounds, so a missing competing phase is likelier than usual.", "r²SCAN can choose the wrong magnetic order, or give one to a crystal that really has none."], "values": {"band_gap_eV": 4.47, "gap_type": "indirect, but nearly direct", "valence_top_at": "near k = (0.37, 0.46, −0.3)", "conduction_bottom_at": "Γ", "least_direct_gap_eV": 4.49, "least_direct_gap_at": "Γ", "band_gap_with_spin_orbit_eV": 4.0}, "structure": {"cell": {"a": 4.39, "b": 3.795, "c": 6.23, "beta": 108.64}, "sites": [["Cm", "2e", 0.1642, 0.25, 0.3082], ["O", "2e", 0.7378, 0.25, 0.4576], ["O", "2e", 0.7427, 0.25, 0.9389], ["H", "2e", 0.5193, 0.25, 0.9289]], "relaxed_in": "r²SCAN", "starting_structure": "a guess, made by putting other elements into another crystal's structure, with its cell estimated from like compounds, by learned potentials and a fit to DFT's volumes"}, "ground_state": {"method": "r²SCAN", "program": "dft", "energy_above_hull_meV_per_atom": 0, "band_gap_eV": 3.07, "band_gap_with_spin_orbit_eV": 2.6, "magnetic_order": "antiferromagnetic"}, "notes_on_the_results": {"notes": ["The gap with spin–orbit coupling is HSE06's, less the 0.47 eV that the coupling takes from the gap in r²SCAN on this structure."]}, "run_times": {"this_property": ["HSE06 single point with band energies (8 atoms, 75 k-points, bands at 10 k-points, spin-polarised): 2.8 min on 16 vCPUs (Intel Xeon)."]}}